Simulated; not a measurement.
{"formula": "Bi2O2(TeO3)", "space_group": "Aem2", "property": "infrared spectrum", "method": {"name": "r²SCAN+rVV10, from the harmonic vibrations at Γ and the Born charges, with the response to a field in r²SCAN", "program": "dft", "known_error": "In our tests of r²SCAN on 200 measured infrared and Raman lines of 41 crystals, half of the frequencies were within 1.6% and nine in ten within 7%, soft ones worst, but no intensity was compared with a measurement."}, "notes": ["By symmetry, the optical modes are 22A2, seen in Raman spectra alone; and 24A1 + 25B1 + 22B2, seen in both Raman and infrared spectra.", "The lines are at their harmonic, transverse frequencies. Stability away from Γ wasn't calculated. Only some are described one by one, mostly the strongest. Intensities are areas, averaged over directions and for a mole of the formula as it's written. A relative one has the largest as 100. Brackets give the direction of the field that is absorbed. Only the main shares of the kinetic energy are given. A line with no motion named may still stretch bonds.", "r²SCAN can greatly overstate the polar distortion of a salt of Pb or Bi, and the frequencies and the static permittivity may then be well off.", "The values leave out spin–orbit coupling.", "The remaining notes are on the crystal's structure and ground state.", "Without spin–orbit coupling, a wide gap in r²SCAN+rVV10 of an oxide of Bi is typically within about 10% of the measured edge of absorption."], "caution": "Some of these results are doubtful; see the notes after them.", "structure": {"cell": {"a": 11.541, "b": 16.442, "c": 5.497}, "sites": [["Bi", "4c", 0.1208, 0.25, 0], ["Bi", "4c", 0.3763, 0.25, 0.4821], ["Bi", "8d", 0.1088, 0.085, 0.4682], ["Te", "8d", 0.3685, 0.0797, 0.9602], ["O", "4a", 0, 0, 0.2671], ["O", "4c", 0.2095, 0.25, 0.3492], ["O", "8d", 0.0186, 0.1606, 0.1884], ["O", "8d", 0.2349, 0.0454, 0.1214], ["O", "8d", 0.2965, 0.1593, 0.7682], ["O", "8d", 0.4336, 0.1449, 0.2061]], "relaxed_in": "r²SCAN+rVV10", "starting_structure": "a measured one from the Crystallography Open Database"}, "values": {"infrared_active_lines": 71, "strongest_line_cm-1": 521, "its_intensity_km_per_mol": 922, "total_intensity_km_per_mol": 7469, "highest_polar_longitudinal_frequency_cm-1": 767, "lines": [{"frequency_cm-1": 31, "symmetry": "B2 (∥ b)", "relative_intensity": 8, "raman_active": true, "kinetic_energy": "Bi 70%, O 19%"}, {"frequency_cm-1": 291, "symmetry": "A1 (∥ c)", "relative_intensity": 59, "raman_active": true, "kinetic_energy": "O 86%"}, {"frequency_cm-1": 434, "symmetry": "B2 (∥ b)", "relative_intensity": 62, "raman_active": true, "kinetic_energy": "O 97%"}, {"frequency_cm-1": 521, "symmetry": "B1 (∥ a)", "relative_intensity": 100, "raman_active": true, "kinetic_energy": "O 95%"}, {"frequency_cm-1": 623, "symmetry": "A1 (∥ c)", "relative_intensity": 32, "raman_active": true, "kinetic_energy": "O 91%", "motion": "stretches Te–O"}, {"frequency_cm-1": 646, "symmetry": "B2 (∥ b)", "relative_intensity": 54, "raman_active": true, "kinetic_energy": "O 89%", "motion": "stretches Te–O"}, {"frequency_cm-1": 656, "symmetry": "A1 (∥ c)", "relative_intensity": 89, "raman_active": true, "kinetic_energy": "O 93%"}, {"frequency_cm-1": 665, "symmetry": "B2 (∥ b)", "relative_intensity": 31, "raman_active": true, "kinetic_energy": "O 89%", "motion": "stretches Te–O"}, {"frequency_cm-1": 701, "symmetry": "B1 (∥ a)", "relative_intensity": 37, "raman_active": true, "kinetic_energy": "O 90%", "motion": "stretches Te–O"}, {"frequency_cm-1": 766, "symmetry": "A1 (∥ c)", "relative_intensity": 0, "raman_active": true, "kinetic_energy": "O 93%", "motion": "stretches Te–O"}], "all_absorbing_lines_cm-1": [31, 49, 55, 57, 59, 63, 63, 71, 76, 77, 81, 83, 84, 89, 101, 103, 108, 112, 114, 115, 119, 123, 133, 133, 139, 140, 144, 152, 155, 160, 166, 180, 196, 206, 211, 228, 235, 248, 251, 267, 276, 277, 291, 292, 296, 313, 323, 342, 349, 350, 357, 369, 394, 397, 434, 467, 518, 521, 567, 586, 623, 628, 643, 646, 656, 665, 701, 737, 739, 754, 766], "their_relative_intensities": [8, 0, 2, 1, 0, 1, 3, 3, 0, 0, 2, 2, 2, 9, 7, 0, 4, 11, 2, 1, 0, 5, 0, 0, 3, 6, 2, 4, 1, 6, 8, 28, 7, 1, 2, 15, 14, 23, 2, 0, 8, 7, 59, 0, 4, 21, 7, 1, 11, 8, 13, 14, 18, 0, 62, 19, 2, 100, 1, 1, 32, 6, 9, 54, 89, 31, 37, 2, 1, 6, 1]}, "ground_state": {"method": "r²SCAN+rVV10", "program": "dft", "energy_above_hull_meV_per_atom": 0, "magnetic_order": "none"}, "notes_on_the_results": {"notes": ["The second strongest line, at 656 cm⁻¹, is 89% as strong as the strongest, so a small error could make them change places.", "The Born charges, as means over directions and each element's atoms, are 4.45 for Bi, 3.44 for Te and −2.47 for O."]}, "run_times": {"this_property": ["r²SCAN+rVV10 finite-difference Γ-point phonons with their ground state (32 atoms, 45 k-points): 28 min on 16 vCPUs (AMD EPYC).", "r²SCAN DFPT permittivity and Born charges with their ground state (32 atoms, 45 k-points, 96-point k-mesh for the field's response in a reduced basis): 6.2 min on 16 vCPUs (AMD EPYC).", "Together these used 9.2 vCPU-hours."]}}